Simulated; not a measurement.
{"formula": "Sr2Au4Zn3Bi", "space_group": "P-4m2", "property": "electric field gradients and quadrupole couplings", "method": {"name": "r²SCAN", "program": "dft", "known_error": "These runs use's own PAW data, which differ from the ground state's."}, "notes": ["Spin–orbit coupling is left out, which can move the gradients at and beside Au and Bi. In our tests it moved some heavy elements' by next to nothing, and Bi's in Bi₂Se₃ by over half."], "caution": "Some of these results are doubtful; see the notes after them.", "structure": {"cell": {"a": 4.579, "c": 10.877}, "sites": [["Sr", "2g", 0, 0.5, 0.2361], ["Au", "1a", 0, 0, 0], ["Au", "1b", 0.5, 0.5, 0], ["Au", "2g", 0, 0.5, 0.658], ["Zn", "1c", 0.5, 0.5, 0.5], ["Zn", "2g", 0, 0.5, 0.8886], ["Bi", "1d", 0, 0, 0.5]], "relaxed_in": "r²SCAN", "starting_structure": "a calculated one from the Alexandria database"}, "values": {"sites": {"Sr": {"Vzz_1e21_V_per_m2": -1.93, "asymmetry": 0.55, "isotope": "87Sr", "quadrupole_coupling_size_MHz": 14.2, "highest_NQR_line_MHz": 2.31}, "Au1": {"Vzz_1e21_V_per_m2": 25.2, "asymmetry": 0.0, "isotope": "197Au", "quadrupole_coupling_size_MHz": 334, "highest_NQR_line_MHz": 167}, "Au2": {"Vzz_1e21_V_per_m2": 21.0, "asymmetry": 0.0, "isotope": "197Au", "quadrupole_coupling_size_MHz": 278, "highest_NQR_line_MHz": 139}, "Au3": {"Vzz_1e21_V_per_m2": 13.1, "asymmetry": 0.96, "isotope": "197Au", "quadrupole_coupling_size_MHz": 173, "highest_NQR_line_MHz": 99.1}, "Zn1": {"Vzz_1e21_V_per_m2": -1.41, "asymmetry": 0.0, "isotope": "67Zn", "quadrupole_coupling_size_MHz": 4.15, "highest_NQR_line_MHz": 1.24}, "Zn2": {"Vzz_1e21_V_per_m2": -4.1, "asymmetry": 0.13, "isotope": "67Zn", "quadrupole_coupling_size_MHz": 12.1, "highest_NQR_line_MHz": 3.61}, "Bi": {"Vzz_1e21_V_per_m2": -23.8, "asymmetry": 0.0, "Vzz_axis": "along c", "isotope": "209Bi", "quadrupole_coupling_size_MHz": 242, "highest_NQR_line_MHz": 40.4}}}, "ground_state": {"method": "r²SCAN", "program": "dft", "energy_above_hull_meV_per_atom": 78, "magnetic_order": "none"}, "notes_on_the_results": {"notes": ["The gradients are for atoms at rest. Vzz is the tensor's principal value of largest size. A coupling is the size of eQVzz/h, for the isotope's tabulated quadrupole moment Q (Stone, IAEA, INDC(NDS)-0833, 2021, and for Bi arXiv:2503.19488). A site's number counts its element's sites in the structure's order.", "By Löwdin's projections in the DFT code, Bi's p orbital along the axis of Vzz holds 1.28 electrons, and the two across it 1.28 each on average. These counts move charge from anions to cations, so they compare only between sites with like neighbours, and to about 0.03 electron. In our tests an imbalance of under 0.2 electron followed the gradient poorly.", "The gradient at Au1, Au2 and Au3 is less sure than the known error says. Those of linear gold(I) were 11 to 38% too small, and those of square-planar gold(III) up to 1.9 mm/s off, most of all where the measured one is near zero.", "At Sr, Au1, Au2, Au3, Zn1 and Zn2, a coarser mesh of k-points may change the gradient by up to a quarter, or by 0.04 × 10²¹ V/m² where it is small.", "Where the asymmetry is near 1, Vzz's sign and axis say little."]}, "run_times": {"this_property": ["r²SCAN single point with electric field gradients (10 atoms, 1,690 k-points): 1.8 min on 4 vCPUs (Intel Xeon).", "r²SCAN single point with electric field gradients on a coarser k-mesh as a check (10 atoms, 784 k-points): 1.7 min on 4 vCPUs (Intel Xeon).", "r²SCAN single point (10 atoms, 384 k-points): 45 s on 4 vCPUs (AMD EPYC).", "Together these used 17 vCPU-minutes."]}}